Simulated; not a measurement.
{"formula": "MnGa2I4Br4", "space_group": "C2/m", "property": "magnetic ordering temperature, exchange couplings and magnons", "method": {"name": "r²SCAN+U+rVV10 (U = 1.7 eV on Mn) fit to collinear orders' energies, with a classical Monte Carlo", "program": "The DFT code and UppASD 6.0.2", "known_error": "On oxides and fluorides with a U it was mostly too low, and came within a quarter of the measured ordering temperature for 7 of 9 in our first test but only 1 of 11 in a second, where it gave 0.1 to 2 times the measured one, and it was far too high for a ferromagnetic iodide."}, "notes": ["The couplings are from the energies of collinear orders, with the relaxed crystal held. 10 runs were made, in cells of up to 22 atoms. The k-meshes have 12 to 16 points.", "The magnons are from linear spin-wave theory without anisotropy.", "The Curie–Weiss temperature is much rougher than an ordering temperature, and can have the wrong sign where couplings compete.", "A coupling's neighbours are the number of such pairs that an atom of its first site has, on average.", "With the same couplings, quantum spins S would have mean-field and Curie–Weiss temperatures (S + 1)/S times as large as these classical ones.", "With a U the couplings and magnons may still be too strong. Classical spins order too low, which can hide that in the temperature.", "The values leave out spin–orbit coupling.", "The remaining notes are on the crystal's structure and ground state.", "In our tests on five chlorides and bromides, the gap in r²SCAN with a U was up to 1.5 eV too narrow.", "With spin–orbit coupling a gap in r²SCAN+U+rVV10 is usually too narrow, so it needn't be nearer the real one than the gap without.", "r²SCAN+U+rVV10 can choose the wrong magnetic order, or give one to a crystal that really has none."], "caution": "The crystal's structure or ground state is in some doubt; see the notes after the results.", "structure": {"cell": {"a": 13.245, "b": 8.937, "c": 6.618, "beta": 91.52}, "sites": [["Mn", "2a", 0, 0, 0], ["Ga", "4i", 0.1847, 0, 0.6311], ["I", "4i", 0.1881, 0, 0.2461], ["I", "4i", 0.3651, 0, 0.7537], ["Br", "8j", 0.0869, 0.2025, 0.7581]], "relaxed_in": "r²SCAN+U+rVV10 (U = 1.7 eV on Mn)", "starting_structure": "a calculated one from the Open Quantum Materials Database"}, "values": {"neel_temperature_K": 1.9, "mean_field_temperature_K": 2.6, "curie_weiss_temperature_K": -2.3, "model_keeps_the_order": true, "magnon_bandwidth_meV": 0.28, "fastest_magnon_speed_km_per_s": 0.2, "slowest_magnon_speed_km_per_s": 0.15, "mean_spins_with_what_they_induce_μB": {"Mn": 5.0}, "chief_couplings": [{"pair": "Mn–Mn", "distance_Å": 6.62, "neighbours": 2, "spins": "opposed", "J_meV": -0.12}, {"pair": "Mn–Mn", "distance_Å": 7.99, "neighbours": 4, "spins": "opposed", "J_meV": -0.1}, {"pair": "Mn–Mn", "distance_Å": 8.94, "neighbours": 2, "spins": "parallel", "J_meV": 0.02}]}, "ground_state": {"method": "r²SCAN+U+rVV10", "program": "dft", "energy_above_hull_meV_per_atom": 13, "magnetic_order": "antiferromagnetic"}, "notes_on_the_results": {"notes": ["They are fitted to E = −Σ J e·e over pairs of unit vectors, so a positive J favours parallel spins. There are 3 couplings, out to 8.9 Å, which take in those of longer bonds. The fit misses the energies by 0.01 meV per spin, where those energies span 0.64 meV per spin.", "All of one atom's couplings add up to: Mn +0.67 meV. In such a sum each counts as positive where it favours this order. In the model, parallel spins lie 0.63 meV per spin above this order, with the structure held.", "In the model this order is stable against every small turn, so no spiral, canting or other order lies lower.", "The remaining notes are on the crystal's structure and ground state.", "The ground state's band edges weren't searched for again with spin–orbit coupling, so its gap with that may be too wide."]}, "run_times": {"this_property": ["r²SCAN+U+rVV10 single point, 10 runs (22 atoms, spin-polarised): from 6 s (16 k-points) to 20 s (12 k-points) on 16 vCPUs, summing to 1.7 min.", "UppASD, classical Heisenberg Monte Carlo temperature scan with the model's ground state and spin waves (2 spins and 8 couplings per cell, supercells of some thousands of spins): 22 s on 16 vCPUs (AMD EPYC).", "Together these used 33 vCPU-minutes."]}}